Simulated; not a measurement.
{"formula": "Sc6RhSn2", "space_group": "P-62m", "property": "relaxed structure and formation energy", "method": {"name": "r²SCAN", "program": "dft", "known_error": "On alloys and other crystals with few anions or none in our tests, it missed measured formation enthalpies by 0.05 eV per atom and volumes by 1.5% on average. Its competing phases and elements may have used any of our builds. Put on one zero, their energies agreed within 0.13 meV per atom in nine of ten, but about one magnetic run in fifty ended in another state."}, "notes": ["A learned potential took the relaxation's first steps, and DFT finished it. No distortion of lower symmetry was looked for, except any that an order of spins or orbitals brings, so the crystal may be unstable against one.", "The values with spin–orbit coupling rest on a further run, with no atom moved and the spins started along c. All the others leave it out.", "The hull is built from a list of measured and predicted phases of these elements, in the same method. Most of those were relaxed by a learned potential and then loosely by DFT, which in a few left the potential's cell as it was.", "In our tests the cohesive energies of 22 transition metals missed by 0.4 eV per atom on average, and a compound carries its elements' errors in proportion.", "The states at the Fermi level are averaged over about 0.1 eV.", "A label such as Sc1 counts that element's sites, in the structure's order.", "The formation energy is relative to hcp Sc (ferromagnetic in r²SCAN, unlike the real metal; the moments lower that metal by about 40 meV per Sc atom), fcc Rh and grey Sn.", "Our list of phases has no other structure of this formula, so none was compared.", "r²SCAN puts grey tin, the reference for Sn, about 0.1 eV per atom too far below white tin, the metal (against the real difference in Mehl et al., arXiv:2010.07168). So a metal's formation energy can be about 0.1 eV too high for each Sn atom, as our fit to measured intermetallics also finds, with a wide scatter. That changes its energy above the hull only where elemental Sn is a competing phase.", "r²SCAN can give a metal moments that are too large, or that the real one lacks, and can choose the wrong order."], "values": {"formation_energy_eV_per_atom": -0.669, "energy_above_hull_meV_per_atom": 32, "cohesive_energy_eV_per_atom": 4.68, "band_gap_eV": 0.0, "states_at_fermi_level_per_eV_per_atom": 0.65, "unenhanced_sommerfeld_coefficient_mJ_per_K2_per_mol_of_atoms": 1.53, "density_g_per_cm3": 5.02, "volume_Å3_per_atom": 22.44, "magnetic_order": "ferromagnetic", "kind_of_order_is_decided_in_this_method": true, "net_moment_μB_per_formula_unit": 3.01, "formation_energy_with_spin_orbit_eV_per_atom": -0.669, "band_gap_with_spin_orbit_eV": 0.0, "states_at_fermi_level_with_spin_orbit_per_eV_per_atom": 0.65, "dimensions_of_bonding": 3, "is_polar": false, "nearest_neighbours_Å": {"Sc–Rh": 2.67, "Sc–Sn": 3.06}, "neighbours": {"Sc1": "4 Sn at 3.06 Å, 1 Rh at 3.14 Å and 8 Sc (4 at 3.30, 2 at 3.43 and 2 at 3.65 Å)", "Sc2": "2 Rh at 2.67 Å (87° apart), 2 Sn at 3.09 Å and 10 Sc at 3.30 to 3.65 Å", "Rh": "9 Sc (6 at 2.67 and 3 at 3.14 Å)", "Sn": "9 Sc (6 at 3.06 and 3 at 3.09 Å) and 2 Sn at 3.65 Å"}, "shortest_distances_of_other_pairs_Å": {"Rh–Rh": 3.65}, "lowest_mixture_of_other_formulas": [{"formula": "Sc5Sn3", "space_group": "P6_3/mcm", "share_of_atoms": 0.546, "formation_energy_eV_per_atom": -0.753, "structure_is_from": "the Materials Project"}, {"formula": "Sc50Rh13Sn3", "space_group": "Fm-3", "share_of_atoms": 0.382, "formation_energy_eV_per_atom": -0.558, "structure_is_by_analogy": true}, {"formula": "ScRh", "space_group": "Pm-3m", "share_of_atoms": 0.072, "formation_energy_eV_per_atom": -1.075, "structure_is_from": "the Materials Project"}], "energy_above_that_mixture_meV_per_atom": 32}, "structure": {"cell": {"a": 7.99, "c": 3.654}, "sites": [["Sc", "3f", 0.3936, 0, 0], ["Sc", "3g", 0.757, 0, 0.5], ["Rh", "1a", 0, 0, 0], ["Sn", "2d", "1/3", "2/3", 0.5]], "relaxed_in": "r²SCAN", "before_relaxation": {"source": "a calculated one from the Alexandria database", "space_group": "P-62m", "cell": {"a": 7.954, "c": 3.697}, "sites": [["Sc", "3f", 0.3888, 0, 0], ["Sc", "3g", 0.7554, 0, 0.5], ["Rh", "1a", 0, 0, 0], ["Sn", "2d", "1/3", "2/3", 0.5]]}}, "run_times": {"relaxation_and_ground_state": ["The learned potential PET-MAD, first guess at the structure, which DFT may not use (9 atoms): 13 s on 4 vCPUs (AMD EPYC).", "r²SCAN single point, 7 runs (9 atoms): from 12 s (275 k-points, light settings) to 66 s (275 k-points, spin-polarised, light settings) on 4 vCPUs (AMD EPYC), summing to 4.2 min.", "r²SCAN single point, 4 runs (spin-polarised): from 23 s (9 atoms, 686 k-points) to 94 s (18 atoms, 336 k-points) on 16 vCPUs (AMD EPYC), summing to 3.4 min.", "r²SCAN relaxation, 3 runs (spin-polarised): from 13 s (9 atoms, 250 k-points, 2 steps) to 67 s (18 atoms, 96 k-points, 6 steps) on 16 vCPUs (AMD EPYC), summing to 1.9 min.", "r²SCAN single point (18 atoms, 150 k-points, spin-polarised, light settings): 2.0 min on 16 vCPUs (AMD EPYC).", "r²SCAN single point (9 atoms, 275 k-points, spin-polarised, light settings): 8.2 min on 4 vCPUs (AMD EPYC).", "r²SCAN single point with band energies (9 atoms, 672 k-points, bands at 132 k-points, spin-polarised): 37 s on 16 vCPUs (AMD EPYC).", "r²SCAN single point with density of states (9 atoms, 128 k-points, 1,024-point k-mesh for the density of states, spin-polarised): 16 s on 16 vCPUs (AMD EPYC).", "r²SCAN+SOC single point with density of states (9 atoms, 128 k-points, 1,024-point k-mesh for the density of states): 46 s on 16 vCPUs (AMD EPYC).", "Together these used 3.2 vCPU-hours."]}}